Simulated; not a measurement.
{"step": "Ni(EtCp)2* → Ni(cyclo[C(CHCH3)CHCHCHCH])(EtCp)* + H*", "covered_by": "H*, 4 in the cell, or 2.6 a nm²", "abbreviations": {"EtCp": "ethylcyclopentadienyl, C7H9"}, "face": "NiSi(111)", "about": "Part of a network of reactions for the thermal atomic layer deposition of NiSi on itself. The slab was cut from the crystal at rev-vdW-DF2's lattice (a = 5.156, b = 3.364, c = 5.600 Å), and is 8.2 Å thick, with its lowest 57% of atoms held and Ni and Si outermost. In rev-vdW-DF2 it had the lowest surface energy, by only 1 to 3%, of 39 endings of 9 low-index faces that aren't polar, each in its smallest cell, at chemical potentials midway between those of the film's equilibria with its two neighbouring solids. In rev-vdW-DF2's tests of this slab with Cl, CO and an adatom, a finer k-mesh than the energies' moved an energy of adsorption by up to 0.01 eV (0.8%), a wider cell (where the site was the same) by 0.009 eV (0.7%), and more held layers by 0.03 eV (2.3%), where the percentages are of those energies' mean size.", "method": "Plane-wave PAW DFT in our DFT code. rev-vdW-DF2 made the structures and vibrations, from starts that learned potentials proposed, and r²SCAN+rVV10, optB88-vdW and RPBE are single points on those structures. optB88-vdW is close kin to rev-vdW-DF2, so their agreement shows little. RPBE has no dispersion, so it binds large fragments too weakly, to the slab and to each other. A star marks what is adsorbed. Energies are electronic, with no zero-point energy unless they say so. PET-MAD ran with D3 dispersion. The slab is Ni56Si64, with its lowest 68 atoms held, in a cell of 1.54 nm² by 27.5 Å, with a dipole correction. Its k-mesh is 2×2 shifted for structures and 3×3 shifted for energies, which are extrapolated from a Gaussian smearing of 0.2 eV. Each energy had a search for lower electronic states. rev-vdW-DF2's also tested for a magnet, and the other methods have spin only where it found one. In a bond or a structure the slab's atoms are marked (s) and the layer's (l), and z is from the slab's highest atom under the layer alone. Atoms count as bonded within 1.22 times the sum of their covalent radii plus 0.1 Å, and hollows of different stacking aren't told apart. Wavenumbers are with the slab held still, so by the reduced mass the stretch of a bond to one of its atoms is too low, by up to about half where that atom is much the lighter. The layer is held still too, so the stretch of a heavy atom's bond to one of its light atoms can be several times too low. The layer's copies are spectators, and whatever the equation names is added to them. Every structure has that same count, which stay whole on the slab but are arranged anew, and its energy is taken against the layer alone, as its own search arranged it, which needn't be the lowest way. What is added can squeeze the spectators into the rest of a small cell, which can cost more than on a wide face at this coverage. Only a metal atom that is added, bare or in a complex, may bond to spectators, and not if one of its ligands is their like. Any other bond to one counts as another species, and so as another step. Whether such a layer would form, or last at a process's temperature, isn't tested here. Each reactant and product is at its lowest found, in a cell of its own with the whole layer. But Ni(EtCp)2* was sought by landing the free molecule, so a lower form may lie behind a barrier. A path may pass through such a form, and the values still count from the given one.", "the_layer_alone_in_rev-vdW-DF2": {"copies_by_their_bonds": {"H to 1 Si": 4}}, "search": "The learned potential PET-MAD began 18 scans and 40 guesses with the bonds half made, tried tops in 64 further arrangements of the spectators, and refined the lowest. A further search put DFT's top on the clean face among the spectators. DFT tried only the lowest few paths, and a lower one may exist. Moves between sites, of the spectators too, are taken to be faster than the step.", "known_errors": ["Against 15 barriers of small molecules on Ru, Rh, Ir and NiAl, derived from measurements (three are those of functionals that match molecular beams, one of them RPBE), the mean absolute error was 0.41 eV (46% of the mean size) in rev-vdW-DF2, 0.50 (55%) in r²SCAN+rVV10, 0.35 (39%) in optB88-vdW and 0.16 (18%) in RPBE. On average rev-vdW-DF2 put the 7 from the gas 0.56 eV (77%) too low, the 5 splittings on the surface 0.29 eV (31%) too low and the 3 recombinations 0.28 eV (22%) too high. In rev-vdW-DF2, 29 differences between them of over 0.2 eV (0.87 on average) were 58% off, and 86% had the right sign. So rev-vdW-DF2 missed our pass mark (0.2 eV and 25%, with differences under 50% off and 85% right in sign). RPBE met it. Trends between faces are barely tested. No measured case had a halogen, a precursor or a large ligand, or was on Mo or a silicide.", "In all 26 whole reactions that were checked against tabulated enthalpies (of metal halides, carbonyls and RuO₄), all four methods put the way from the gaseous precursor to the film too far uphill, by a mean 1.6 to 1.9 eV a molecule (47% to 57% of the mean size). Their spread doesn't show this error, and how it's shared among the steps is unknown.", "That check is of clean faces. Among spectators only two values were checked, water's binding among O on Ru and CO's barrier to burning among O on Rh (with 0.44 of a layer, against the measured 0.5), and the mean absolute error was 0.18 eV (20% of the mean size) in rev-vdW-DF2, 0.33 (37%) in r²SCAN+rVV10, 0.18 (21%) in optB88-vdW and 0.27 (30%) in RPBE. These are too few for a pass.", "A lower arrangement may exist. A fragment that is no step's reactant has seldom had such a start.", "Of 161 random states and tops on covered faces, a search twice as long from another seed found one lower by over 0.1 eV for 29 (18%), by 1.12 eV at most, and only a higher one for 25. It found one for 1 of the 2 that had none.", "In 14 random cases with no spin in the narrower cells, VASP's r²SCAN+rVV10 gave the saddles' heights over their two ends within 0.008 eV of this program's on average (1.0% of their mean size), and 0.04 eV at worst."], "outcome": "The top is a saddle that was converged on DFT's forces, with a negative curvature along its mode. DFT relaxations from its two sides gave the structures before and after it. Those could stop at 0.05 eV/Å, so either may be a shelf and no true minimum.", "top_above_the_reactants_eV": {"covered": {"rev-vdW-DF2": 0.95, "r²SCAN+rVV10": 0.99, "optB88-vdW": 0.94, "RPBE": 0.89, "range": "0.10 eV, 11% of their mean size (0.05 eV without RPBE)"}, "clean": {"rev-vdW-DF2": 0.95, "r²SCAN+rVV10": 1.0, "optB88-vdW": 0.94, "RPBE": 0.81}}, "top_above_the_free_molecule_eV": {"covered": {"rev-vdW-DF2": -0.85, "r²SCAN+rVV10": -0.63, "optB88-vdW": -0.93, "RPBE": 0.7, "range": "1.63 eV, 210% of their mean size (0.30 eV without RPBE)", "signs": "differ, but only by RPBE's"}, "clean": {"rev-vdW-DF2": -1.2, "r²SCAN+rVV10": -1.03, "optB88-vdW": -1.27, "RPBE": 0.22}}, "rise_of_the_top_from_the_clean_face_eV": {"rev-vdW-DF2": 0.36, "r²SCAN+rVV10": 0.4, "optB88-vdW": 0.34, "RPBE": 0.48, "range": "0.14 eV, 35% of their mean size (0.06 eV without RPBE)", "signs": "agree"}, "rates": {"about": "By transition-state theory, at kT/h over the highest in free energy of the top and the two sides, with no tunnelling, diffusion or count of equivalent paths. Where two fragments meet, a constant is per site, and is to be multiplied by both coverages. The adsorbate's atoms vibrate harmonically on a rigid slab, with imaginary modes and those under 50 cm⁻¹ raised to that, which understates the entropy of what is loosely bound. They leave out the layer's own vibrations and the entropy of its arrangements. The products apart have no energy here, so no rise to them is counted.", "°C": [200, 300, 400], "forward": {"rev-vdW-DF2_zero_point_change_to_the_top_eV": -0.17, "rev-vdW-DF2_prefactor_over_the_top_at_300_°C_per_s": "1.9e+13", "log10_rate_constant_per_s": {"rev-vdW-DF2": [4.9, 6.4, 7.5], "r²SCAN+rVV10": [4.5, 6.1, 7.2], "optB88-vdW": [5.0, 6.5, 7.6], "RPBE": [5.5, 7.0, 8.0], "range": [1.0, 0.9, 0.8], "range_without_RPBE": [0.5, 0.4, 0.4]}}, "from_the_gas": {"about": "Of an ideal gas that is trapped at every collision, and then either leaves or takes this step, on 15 sites a nm². It assumes a free way to where the path begins, which may be a ready hole in the layer, so the real chance may be orders of magnitude lower.", "collisions_per_site_and_s_at_10_Pa": [5200.0, 4700.0, 4300.0], "log10_chance_per_collision_if_the_way_in_is_free": {"rev-vdW-DF2": [0.0, 0.0, -0.3], "r²SCAN+rVV10": [-0.1, -0.8, -1.6], "optB88-vdW": [0.0, 0.0, -0.1], "RPBE": [-13.7, -12.5, -11.6], "range": [13.7, 12.5, 11.5], "range_without_RPBE": [0.1, 0.8, 1.5]}}}, "in_rev-vdW-DF2": {"apart": {"Ni(EtCp)2*": "C to 1 Si (×2)", "H*": "H to 1 Si"}, "along_the_path": {"before": {"eV_against_the_top_on_the_structures_mesh": -0.68, "parting_C22–H23_Å": 1.11, "bonded": "C to 1 Si"}, "top": {"eV_against_the_top_on_the_structures_mesh": 0.0, "parting_C22–H23_Å": 1.67, "bonded": "H to 1 Si; C to 1 Si"}, "after": {"eV_against_the_top_on_the_structures_mesh": -0.19, "parting_C22–H23_Å": 2.62, "bonded": "H to 1 Si; C to 1 Si"}}, "at_the_top": {"bonds_to_the_slab_Å": {"H23–Si(s)": [1.59], "C32–Si(s)": [1.97]}, "own_bonds_Å": {"C2–C6": 1.53, "Ni1–C9": 2.09, "C6–C9": 1.5, "Ni1–C10": 2.16, "C9–C10": 1.43, "Ni1–C12": 2.13, "C10–C12": 1.42, "Ni1–C14": 2.09, "C12–C14": 1.44, "Ni1–C16": 2.07, "C9–C16": 1.45, "C14–C16": 1.42, "C18–C22": 1.5, "C22–C25": 1.39, "Ni1–C26": 2.07, "C25–C26": 1.45, "Ni1–C28": 1.92, "C26–C28": 1.44, "Ni1–C30": 2.01, "C28–C30": 1.44, "C25–C32": 1.51, "C30–C32": 1.5}, "bader_charge_e": -0.77, "bader_charges_e": {"Ni1": 0.57, "C2": 0.03, "C6": 0.07, "C9": -0.09, "C10": -0.1, "C12": -0.11, "C14": -0.11, "C16": -0.12, "C18": 0.04, "C22": -0.03, "C25": -0.03, "C26": -0.11, "C28": -0.11, "C30": -0.12, "C32": -0.54}, "work_function_eV": {"the_layer_alone": 4.91, "with_it": 4.1}, "wavenumbers_cm-1": "586i 12 30 37 39 59 71 88 101 122 146 149 171 181 217 220 246 273 287 302 356 380 416 438 466 513 572 583 595 617 628 644 698 754 764 771 779 814 820 828 844 848 863 877 888 912 937 962 965 1005 1011 1020 1025 1029 1035 1042 1047 1055 1063 1154 1190 1192 1224 1230 1249 1296 1319 1331 1340 1349 1350 1364 1370 1377 1404 1422 1433 1438 1440 1451 1455 1573 2907 2914 2946 2950 2965 2976 3008 3009 3014 3022 3050 3103 3119 3126 3134 3144 3153", "to_the_nearest_spectators_Å": ["H33–H(l) 2.73", "H21–H(l) 3.24", "H29–H(l) 3.27"], "structure_Å": "Ni1 0.00 0.00 4.37; C2 -1.97 -3.17 4.30; H3 -1.29 -2.94 3.47; H4 -1.41 -3.78 5.03; H5 -2.79 -3.79 3.90; C6 -2.52 -1.90 4.94; H7 -3.21 -2.17 5.76; H8 -3.14 -1.35 4.21; C9 -1.48 -0.96 5.49; C10 -0.23 -1.31 6.08; H11 0.18 -2.31 6.16; C12 0.43 -0.11 6.45; H13 1.42 -0.04 6.90; C14 -0.44 1.00 6.16; H15 -0.22 2.05 6.34; C16 -1.62 0.48 5.57; H17 -2.48 1.05 5.23; C18 2.24 3.49 3.62; H19 1.96 3.41 4.68; H20 2.50 4.54 3.41; H21 3.16 2.89 3.48; C22 1.13 3.02 2.73; H23 1.92 3.38 1.30; H24 0.35 3.75 2.48; C25 0.78 1.68 2.62; C26 1.53 0.54 3.09; H27 2.56 0.59 3.45; C28 0.84 -0.68 2.78; H29 1.25 -1.69 2.79; C30 -0.50 -0.27 2.45; H31 -1.30 -0.96 2.19; C32 -0.46 1.15 1.94; H33 -1.37 1.74 2.13; Si(s) 2.33 3.15 -0.22; Si(s) -0.22 1.01 0.00; H(l) -3.70 0.61 1.23; H(l) 5.30 4.25 1.47; H(l) 0.72 -4.63 1.46"}}, "doubts": ["The barrier to getting through the layer from the gas has no estimate here, and may be what limits this step."], "run_times": ["a search for a fragment's layers with the learned potential PET-MAD (157 atoms): 5,716 s on 16 vCPUs (Intel Xeon).", "anneals by molecular dynamics, and relaxations with a learned potential, and not DFT (124 atoms): 100 s on one shared H100.", "relaxations with a learned potential, and not DFT (124 atoms): 1 s on one shared H100.", "rev-vdW-DF2 relaxation of a slab in our DFT code, 4 runs (124 atoms): 77 to 171 s each on 16 vCPUs (AMD EPYC, Intel Xeon).", "rev-vdW-DF2 single point on a slab in our DFT code, with a search for lower electronic states, 4 runs (124 to 157 atoms): 57 to 1,118 s each on 16 vCPUs (AMD EPYC, Intel Xeon).", "a search for a fragment's poses with the learned potential PET-MAD (153 atoms): 2,976 s on 16 vCPUs (AMD EPYC).", "a search for a step's saddles with the learned potential PET-MAD, 3 runs (153 to 157 atoms): 807 to 3,109 s each on 16 vCPUs (AMD EPYC, Intel Xeon).", "a search for a fragment's poses among spectators with the learned potential PET-MAD (157 atoms): 983 s on 16 vCPUs (AMD EPYC).", "rev-vdW-DF2 search for a saddle and its ends in our DFT code, with the learned potential PET-MAD choosing the steps, 3 runs (157 atoms): 1,182 to 4,717 s each on 16 vCPUs (AMD EPYC, Intel Xeon).", "r²SCAN+rVV10 single point on a slab in our DFT code, with a search for lower electronic states, 2 runs (124 to 157 atoms): 301 to 1,001 s each on 16 vCPUs (Intel Xeon).", "optB88-vdW single point on a slab in our DFT code, with a search for lower electronic states, 2 runs (124 to 157 atoms): 85 to 198 s each on 16 vCPUs (AMD EPYC, Intel Xeon).", "RPBE single point on a slab in our DFT code, with a search for lower electronic states, 2 runs (124 to 157 atoms): 105 to 131 s each on 16 vCPUs (Intel Xeon).", "rev-vdW-DF2 force constants of an adsorbate by finite differences in our DFT code, 6 runs (157 atoms): 975 to 1,814 s each on 16 vCPUs (AMD EPYC, Intel Xeon)."]}